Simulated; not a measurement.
{"formula": "Pd", "space_group": "Fm-3m", "property": "the elastic constants, and the bulk, shear and Young's moduli", "method": {"name": "small strains, starting from the crystal as relaxed in vdW-DF2", "program": "VASP 6.6.1", "run_in": "vdW-DF2", "as_run": ["VASP strained the relaxed crystal, in vdW-DF2."], "in_general": "The cell is strained slightly along each independent direction, its atoms are relaxed, and the elastic constants are read from the stresses, in the ground state's own method and magnetic order. The moduli are Hill's means for a dense polycrystal at 0 K. They say how a perfect crystal gives at first, and nothing of when it yields or breaks. Our DFT code, VASP or ABINIT gives the forces and stresses, and our own scripts fit the constants to them. Outside our DFT code they also relax the atoms, and they correct VASP's stress for its cutoff."}, "notes": ["VASP strained the relaxed crystal, in vdW-DF2."], "values": {"bulk_modulus_in_GPa": 118, "shear_modulus_in_GPa": 31, "Young's_modulus_in_GPa": 86}, "structure": {"cell": {"a": 4.088}, "sites": [["Pd", "4a", 0, 0, 0]], "relaxed_in": "vdW-DF2", "starting_structure": "a measured one from the Crystallography Open Database"}, "notes_on_the_results": {"notes": ["Elastic constants in GPa (atoms relaxed under strains of about 2%): C₁₁ = 143, C₁₂ = 106, C₄₄ = 43.8.", "A polycrystal, by Hill's mean: bulk modulus 118 GPa, shear modulus 31.0 GPa, Young's modulus 85.5 GPa, Poisson's ratio 0.38."]}, "run_times": {"this_calculation": ["The learned potential PET-OMat, finite-difference Hessian to precondition DFT's relaxation, 3 runs (1 atom): 1 s each on 4 vCPUs (AMD EPYC), summing to 3 s.", "VASP, vdW-DF2 relaxation in a fixed cell for the elastic constants, 3 runs (1 atom, 28×28×28 k-mesh, spin-polarised, 1 step): 32 s to 3.3 min each on 16 vCPUs, summing to 6.7 min.", "Together these used 1.8 vCPU-hours."]}}